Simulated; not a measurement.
{"material": "amorphous Lu₀.₆Ta₀.₄O₁.₉ on monolayer WSe₂", "family": "amorphous insulators on monolayer channels", "design": {"channel": "WSe2", "host": "Lu", "guest": "Ta", "share": 0.4, "nitrogen": 0}, "what": "one periodic stack of amorphous Lu₀.₆Ta₀.₄O₁.₉ and monolayer WSe₂, with two interfaces", "formula": "Lu24Ta16W12H8O80Se24", "method": "A stack is periodic, with one perfect trigonal prismatic sheet of 12 formula units between the two faces of a film of the insulator. The film was melted and quenched alone by the learned potential PET-MAD, with every mass set to 25 u, and four hydrogens on each face, which extra anions balance (two H₂O in an oxide). Restraints kept it within 21 Å, the anions apart, and each hydrogen on an anion near its face. That potential, with D3's dispersion, laid the sheet on the film and set the stack's height. Then r²SCAN+rVV10 relaxed its atoms for up to about eight steps at Γ, and r²SCAN at one other k-point lined up the sheet and the film's middle by the potentials at their atoms. The insulator's edges are medians over 6 cells of the glass alone, which PET-MAD quenched and r²SCAN relaxed. They are from PBE0 with 1/ε∞ of exact exchange, in one snapshot of PET-MAD's zero-point and 300 K vibrations. The sheet is cut from the 2H crystal, as r²SCAN+rVV10 relaxes that. Its edges are the free sheet's in HSE06, each moved as spin–orbit coupling moves r²SCAN's. The code is our DFT code, but for the crystal, the spin–orbit shifts and the glass's ε∞, which are VASP's.", "check_against_measurements": {"summary": "This method failed its check, against 20 barriers for holes by photoemission on MoS₂ and WS₂ of one or more layers. A change of insulator was 1.31 eV off (root mean square), where 0.5 was allowed and predicting no change gives 1.28. The values were 1.0 eV off, and the worst, one each of TiO₂ and ZnO, 2.5 eV. Three changes of channel on silica were 0.95 eV off, against 0.57. Six conduction edges by internal photoemission were from 0.4 eV too low to 1.4 eV too high. These figures are from before hydrogen was tethered to the anions in the melt. The channel's gap, which the barrier for electrons subtracts, is unchecked, as are the density, the permittivity and the bonds.", "properties": {}}, "caveats": ["The barriers rest on the dipoles of the film's faces, which the potential and the assumed amount of hydrogen set, and the standard errors leave that out. The potential feels no long-range field, and nothing keeps a film unpolarised. So a stack's barriers are for the film's middle, between faces whose own can differ by 2 eV. An insulator that is grown on a sheet may meet it quite differently, and its screening of the sheet's gap isn't included.", "A stack has a gap if r²SCAN gives it over 0.3 eV at its one k-point. The others are averaged in, and the mean is unsound if they are the majority.", "By our own rule, a cell is partly crystallised if its cations' strongest Bragg peak is over half a perfect crystal's. Glassy ones have 0.15 to 0.4 of it, and some lie between.", "The hybrid's gaps of these glasses can miss those of real films by about 2 eV either way. Silica's is 9.9 eV against a measured 8.9 (Afanas'ev and Stesmans, 2000).", "The quick quench leaves defects in some films, such as molecules of water, or silicon with under four anions."], "this_stack": {"electron_barrier_ev": 1.48, "hole_barrier_ev": 2.701, "r2scan_gap_at_one_k_point_ev": 2.265}, "mean_of_all_stacks": {"electron_barrier_ev": 1.62, "hole_barrier_ev": 2.561, "percent_with_a_gap": 100.0}, "partly_crystallised": false, "strongest_bragg_peak_of_the_cations": 0.443, "closest_pair_across_without_hydrogen": {"atoms": "Se–O", "angstrom": 2.87}, "hydrogens_on_no_anion": 0, "oxygens_with_two_or_more_hydrogens": 0, "quench_ps": 15.3, "structure_from_learned_potential": {"lattice_angstrom": [[11.424, 0.0, 0.0], [-5.712, 9.894, 0.0], [0.0, 0.0, 24.784]], "sites_fractional": [["W", 0.1727, 0.6483, 0.0578], ["Se", 0.84, 0.3161, 0.9903], ["Se", 0.8383, 0.3145, 0.1245], ["W", 0.3385, 0.9822, 0.0568], ["Se", 0.007, 0.6487, 0.9913], ["Se", 0.0059, 0.6487, 0.1247], ["W", 0.1714, 0.1481, 0.0573], ["Se", 0.8382, 0.816, 0.9916], ["Se", 0.8389, 0.8156, 0.1252], ["W", 0.338, 0.4801, 0.0576], ["Se", 0.0046, 0.1471, 0.9899], ["Se", 0.0053, 0.1484, 0.125], ["W", 0.5053, 0.8161, 0.0575], ["Se", 0.1725, 0.4812, 0.9909], ["Se", 0.1698, 0.4787, 0.1235], ["W", 0.5035, 0.3136, 0.0576], ["Se", 0.1707, 0.9811, 0.99], ["Se", 0.1722, 0.982, 0.1244], ["W", 0.672, 0.6494, 0.0583], ["Se", 0.3381, 0.3148, 0.9902], ["Se", 0.3376, 0.314, 0.1248], ["W", 0.8383, 0.9826, 0.058], ["Se", 0.5055, 0.6484, 0.9909], ["Se", 0.504, 0.6482, 0.1246], ["W", 0.6718, 0.1483, 0.0571], ["Se", 0.3383, 0.8143, 0.9902], ["Se", 0.3388, 0.8167, 0.124], ["W", 0.8396, 0.4818, 0.0579], ["Se", 0.5054, 0.1488, 0.9899], ["Se", 0.505, 0.1479, 0.1242], ["W", 0.0054, 0.8155, 0.0577], ["Se", 0.6711, 0.4814, 0.992], ["Se", 0.6716, 0.4811, 0.1245], ["W", 0.0045, 0.3131, 0.0572], ["Se", 0.6722, 0.9816, 0.9903], ["Se", 0.6712, 0.9826, 0.1248], ["O", 0.2904, 0.6992, 0.4609], ["Ta", 0.0915, 0.5267, 0.2701], ["Ta", 0.39, 0.9112, 0.6905], ["O", 0.6825, 0.9967, 0.4872], ["O", 0.4411, 0.8777, 0.5411], ["Lu", 0.1927, 0.0384, 0.7901], ["Lu", 0.6198, 0.8684, 0.7998], ["Lu", 0.5328, 0.5156, 0.7516], ["O", 0.8041, 0.1381, 0.6042], ["Lu", 0.0739, 0.7304, 0.7446], ["O", 0.9645, 0.5801, 0.2671], ["O", 0.8061, 0.5122, 0.6103], ["Ta", 0.8239, 0.404, 0.4506], ["O", 0.6587, 0.553, 0.8167], ["O", 0.7832, 0.2752, 0.7609], ["O", 0.9018, 0.2024, 0.8439], ["Ta", 0.5879, 0.5149, 0.4618], ["O", 0.1374, 0.1371, 0.4699], ["O", 0.9131, 0.5593, 0.7986], ["O", 0.5378, 0.9981, 0.7404], ["O", 0.3423, 0.7328, 0.6725], ["O", 0.0425, 0.8353, 0.8131], ["Ta", 0.3405, 0.4271, 0.5763], ["O", 0.935, 0.0696, 0.5369], ["O", 0.2357, 0.3859, 0.6406], ["Ta", 0.2862, 0.8545, 0.5047], ["O", 0.1598, 0.7154, 0.547], ["O", 0.4481, 0.0208, 0.4545], ["Lu", 0.0144, 0.3126, 0.3603], ["O", 0.4692, 0.3159, 0.4558], ["O", 0.908, 0.3049, 0.4951], ["Ta", 0.188, 0.0103, 0.6636], ["O", 0.0004, 0.3422, 0.2735], ["Ta", 0.2716, 0.575, 0.8128], ["O", 0.7189, 0.3214, 0.8672], ["Ta", 0.9665, 0.1967, 0.7765], ["O", 0.5915, 0.7308, 0.7288], ["O", 0.0277, 0.7527, 0.3578], ["O", 0.8077, 0.0275, 0.746], ["O", 0.1782, 0.2805, 0.3388], ["O", 0.1461, 0.5177, 0.8691], ["Lu", 0.773, 0.8775, 0.4031], ["O", 0.9229, 0.4572, 0.3765], ["O", 0.1501, 0.3238, 0.5413], ["O", 0.62, 0.6962, 0.4456], ["Lu", 0.8269, 0.8495, 0.72], ["O", 0.5947, 0.1353, 0.5561], ["O", 0.0658, 0.3941, 0.7762], ["Lu", 0.7369, 0.1358, 0.6926], ["O", 0.6301, 0.0345, 0.8453], ["O", 0.9429, 0.8822, 0.4496], ["O", 0.0927, 0.1499, 0.7923], ["O", 0.2563, 0.9956, 0.5318], ["O", 0.5594, 0.3233, 0.7485], ["Lu", 0.1359, 0.475, 0.6965], ["O", 0.2495, 0.6286, 0.2274], ["O", 0.7223, 0.7082, 0.3405], ["O", 0.7382, 0.5105, 0.4191], ["O", 0.5163, 0.564, 0.6033], ["O", 0.6196, 0.8205, 0.5643], ["O", 0.1572, 0.8252, 0.6563], ["O", 0.2906, 0.1656, 0.7054], ["O", 0.4087, 0.2969, 0.5815], ["Lu", 0.0202, 0.6479, 0.6116], ["Ta", 0.8419, 0.6881, 0.8205], ["Lu", 0.5272, 0.735, 0.6456], ["O", 0.8582, 0.6625, 0.8961], ["O", 0.6279, 0.4998, 0.6724], ["O", 0.1319, 0.364, 0.4358], ["O", 0.3216, 0.5886, 0.5637], ["Lu", 0.4537, 0.1865, 0.5199], ["Ta", 0.7218, 0.6207, 0.6041], ["O", 0.4386, 0.7139, 0.8352], ["Lu", 0.7925, 0.3252, 0.5799], ["O", 0.4649, 0.477, 0.3818], ["O", 0.1063, 0.064, 0.6108], ["O", 0.3869, 0.047, 0.645], ["Ta", 0.007, 0.196, 0.478], ["O", 0.7897, 0.8246, 0.8092], ["O", 0.9989, 0.5527, 0.6909], ["Lu", 0.1272, 0.5048, 0.521], ["O", 0.2283, 0.0796, 0.379], ["Lu", 0.9362, 0.4094, 0.8416], ["O", 0.4713, 0.5907, 0.2613], ["Lu", 0.5861, 0.1846, 0.8048], ["Lu", 0.1209, 0.6501, 0.4042], ["Lu", 0.8417, 0.5694, 0.3347], ["O", 0.1696, 0.8452, 0.4421], ["Ta", 0.6152, 0.0501, 0.43], ["Lu", 0.7839, 0.4538, 0.7199], ["Lu", 0.0275, 0.2085, 0.6116], ["O", 0.2116, 0.6549, 0.7634], ["O", 0.6856, 0.2765, 0.6577], ["O", 0.9914, 0.5545, 0.4725], ["Ta", 0.5624, 0.5579, 0.3199], ["O", 0.7437, 0.7751, 0.6423], ["O", 0.3307, 0.4785, 0.7672], ["O", 0.6747, 0.5738, 0.5281], ["O", 0.3759, 0.1138, 0.8388], ["O", 0.5707, 0.9509, 0.643], ["O", 0.1657, 0.5517, 0.3388], ["O", 0.276, 0.9288, 0.7426], ["O", 0.8497, 0.6789, 0.7339], ["O", 0.9046, 0.1204, 0.4139], ["O", 0.617, 0.9325, 0.3804], ["O", 0.9772, 0.2477, 0.6917], ["O", 0.4168, 0.4889, 0.4961], ["O", 0.0135, 0.4463, 0.5942], ["Lu", 0.283, 0.2802, 0.4132], ["Ta", 0.6396, 0.9971, 0.5684], ["Ta", 0.0803, 0.9176, 0.3969], ["O", 0.722, 0.2304, 0.4097], ["O", 0.0483, 0.9453, 0.7143], ["Lu", 0.4704, 0.7053, 0.5025], ["O", 0.6384, 0.461, 0.2976], ["O", 0.9159, 0.7576, 0.579], ["O", 0.7006, 0.3598, 0.5071], ["O", 0.951, 0.9459, 0.3465], ["Lu", 0.0307, 0.9455, 0.5335], ["Lu", 0.4946, 0.2736, 0.6654], ["H", 0.4992, 0.5995, 0.2237], ["H", 0.9266, 0.8947, 0.3135], ["H", 0.1616, 0.2106, 0.3133], ["H", 0.3307, 0.625, 0.2355], ["H", 0.7787, 0.5885, 0.9122], ["H", 0.7216, 0.0934, 0.8588], ["H", 0.3669, 0.092, 0.8766], ["H", 0.686, 0.3018, 0.9037]]}, "structure_after_r2scan": {"lattice_angstrom": [[11.424, 0.0, 0.0], [-5.712, 9.894, 0.0], [0.0, 0.0, 24.784]], "sites_fractional": [["W", 0.2008, 0.6309, 0.0554], ["Se", 0.8683, 0.2993, 0.9879], ["Se", 0.8673, 0.2977, 0.1229], ["W", 0.3669, 0.9642, 0.055], ["Se", 0.0345, 0.6316, 0.9883], ["Se", 0.0348, 0.6309, 0.1233], ["W", 0.1997, 0.1313, 0.0557], ["Se", 0.867, 0.8007, 0.9895], ["Se", 0.8674, 0.7988, 0.124], ["W", 0.3667, 0.4635, 0.0555], ["Se", 0.0329, 0.1305, 0.988], ["Se", 0.0341, 0.1324, 0.1234], ["W", 0.5331, 0.7988, 0.0552], ["Se", 0.2013, 0.4642, 0.9879], ["Se", 0.2, 0.4631, 0.1223], ["W", 0.5315, 0.2959, 0.0563], ["Se", 0.1988, 0.9639, 0.9882], ["Se", 0.2006, 0.9644, 0.1228], ["W", 0.7009, 0.6329, 0.0565], ["Se", 0.3663, 0.297, 0.9881], ["Se", 0.3659, 0.2972, 0.1235], ["W", 0.8668, 0.9657, 0.0565], ["Se", 0.5341, 0.6315, 0.9883], ["Se", 0.5327, 0.6319, 0.1228], ["W", 0.7001, 0.1319, 0.0551], ["Se", 0.3664, 0.7972, 0.9873], ["Se", 0.3669, 0.7985, 0.1224], ["W", 0.8683, 0.4651, 0.056], ["Se", 0.5328, 0.1312, 0.9878], ["Se", 0.533, 0.1298, 0.123], ["W", 0.0328, 0.7972, 0.056], ["Se", 0.6983, 0.4633, 0.9906], ["Se", 0.7002, 0.4642, 0.1234], ["W", 0.0339, 0.2976, 0.0552], ["Se", 0.7009, 0.9651, 0.988], ["Se", 0.6989, 0.9654, 0.123], ["O", 0.2811, 0.7107, 0.4612], ["Ta", 0.0819, 0.5422, 0.2727], ["Ta", 0.3844, 0.9144, 0.6929], ["O", 0.6769, 0.0086, 0.49], ["O", 0.4318, 0.8828, 0.5433], ["Lu", 0.1858, 0.0389, 0.7906], ["Lu", 0.6158, 0.8683, 0.8025], ["Lu", 0.528, 0.5183, 0.7536], ["O", 0.7971, 0.1406, 0.6044], ["Lu", 0.0672, 0.7305, 0.7454], ["O", 0.96, 0.6026, 0.2689], ["O", 0.7957, 0.5127, 0.6088], ["Ta", 0.8125, 0.4136, 0.4487], ["O", 0.6515, 0.5556, 0.8196], ["O", 0.7784, 0.2773, 0.7622], ["O", 0.8968, 0.204, 0.8447], ["Ta", 0.5738, 0.5197, 0.4618], ["O", 0.1168, 0.1209, 0.4593], ["O", 0.9084, 0.5593, 0.798], ["O", 0.5328, 0.0054, 0.7423], ["O", 0.336, 0.7355, 0.6743], ["O", 0.0348, 0.8357, 0.8139], ["Ta", 0.3321, 0.43, 0.5757], ["O", 0.9323, 0.0754, 0.5364], ["O", 0.2256, 0.3899, 0.6396], ["Ta", 0.2776, 0.8615, 0.5072], ["O", 0.15, 0.7184, 0.5474], ["O", 0.4457, 0.0304, 0.4571], ["Lu", 0.9954, 0.3185, 0.362], ["O", 0.4566, 0.3207, 0.4558], ["O", 0.9048, 0.3073, 0.4947], ["Ta", 0.1786, 0.0122, 0.6636], ["O", 0.9878, 0.3576, 0.2774], ["Ta", 0.2645, 0.5755, 0.8141], ["O", 0.7142, 0.3215, 0.8679], ["Ta", 0.9604, 0.1974, 0.7776], ["O", 0.5863, 0.7336, 0.7304], ["O", 0.0163, 0.7722, 0.3633], ["O", 0.801, 0.028, 0.7474], ["O", 0.1625, 0.2917, 0.3374], ["O", 0.1397, 0.517, 0.8707], ["Lu", 0.7613, 0.88, 0.4039], ["O", 0.9178, 0.4739, 0.3758], ["O", 0.1464, 0.3221, 0.5385], ["O", 0.6055, 0.7005, 0.4461], ["Lu", 0.8206, 0.85, 0.7214], ["O", 0.5837, 0.1396, 0.56], ["O", 0.0617, 0.3954, 0.777], ["Lu", 0.7323, 0.1383, 0.6937], ["O", 0.6228, 0.0347, 0.847], ["O", 0.9201, 0.8803, 0.4525], ["O", 0.087, 0.1514, 0.7935], ["O", 0.2492, 0.0027, 0.5356], ["O", 0.5549, 0.3264, 0.7494], ["Lu", 0.1287, 0.4766, 0.6976], ["O", 0.2308, 0.6236, 0.2241], ["O", 0.7121, 0.7181, 0.3411], ["O", 0.7279, 0.516, 0.4196], ["O", 0.5071, 0.5689, 0.603], ["O", 0.6089, 0.8238, 0.565], ["O", 0.145, 0.8265, 0.6567], ["O", 0.2833, 0.1657, 0.7065], ["O", 0.4027, 0.3022, 0.5822], ["Lu", 0.0104, 0.6492, 0.6116], ["Ta", 0.8366, 0.6875, 0.8217], ["Lu", 0.5206, 0.7383, 0.6478], ["O", 0.8573, 0.648, 0.8958], ["O", 0.6184, 0.5013, 0.6721], ["O", 0.124, 0.3631, 0.4343], ["O", 0.3095, 0.5903, 0.5629], ["Lu", 0.4483, 0.1928, 0.5201], ["Ta", 0.71, 0.6209, 0.6044], ["O", 0.4312, 0.7155, 0.8364], ["Lu", 0.7827, 0.327, 0.5802], ["O", 0.4572, 0.4823, 0.3809], ["O", 0.0945, 0.0663, 0.6117], ["O", 0.3777, 0.0471, 0.6471], ["Ta", 0.9948, 0.1986, 0.4771], ["O", 0.7841, 0.8252, 0.8114], ["O", 0.9916, 0.5538, 0.6907], ["Lu", 0.117, 0.5059, 0.5203], ["O", 0.2278, 0.0904, 0.3741], ["Lu", 0.9299, 0.4106, 0.8424], ["O", 0.4599, 0.5954, 0.2597], ["Lu", 0.5807, 0.1846, 0.8058], ["Lu", 0.112, 0.669, 0.4053], ["Lu", 0.8369, 0.5913, 0.3355], ["O", 0.162, 0.864, 0.4459], ["Ta", 0.6128, 0.0607, 0.4314], ["Lu", 0.7783, 0.4543, 0.7212], ["Lu", 0.0205, 0.2151, 0.6107], ["O", 0.2036, 0.6549, 0.7649], ["O", 0.6801, 0.2794, 0.6591], ["O", 0.9819, 0.5578, 0.4728], ["Ta", 0.5533, 0.5673, 0.3189], ["O", 0.7362, 0.7759, 0.6434], ["O", 0.3267, 0.4823, 0.7678], ["O", 0.6634, 0.5729, 0.5277], ["O", 0.3724, 0.1203, 0.8384], ["O", 0.5649, 0.9539, 0.6454], ["O", 0.1645, 0.5795, 0.3395], ["O", 0.2678, 0.9268, 0.7444], ["O", 0.8396, 0.6777, 0.7361], ["O", 0.8867, 0.1239, 0.4142], ["O", 0.6038, 0.9358, 0.3835], ["O", 0.9689, 0.2487, 0.6921], ["O", 0.4075, 0.4948, 0.497], ["O", 0.0049, 0.4453, 0.5935], ["Lu", 0.2726, 0.2842, 0.4089], ["Ta", 0.6292, 0.0007, 0.5705], ["Ta", 0.076, 0.9437, 0.4023], ["O", 0.7237, 0.2413, 0.4079], ["O", 0.0412, 0.9462, 0.7156], ["Lu", 0.4581, 0.7117, 0.503], ["O", 0.6353, 0.4764, 0.2973], ["O", 0.9054, 0.7584, 0.5791], ["O", 0.6894, 0.3556, 0.5059], ["O", 0.9448, 0.9635, 0.3504], ["Lu", 0.0184, 0.9437, 0.5341], ["Lu", 0.4878, 0.2742, 0.667], ["H", 0.4878, 0.5998, 0.2224], ["H", 0.9401, 0.9308, 0.3143], ["H", 0.1585, 0.2461, 0.3043], ["H", 0.313, 0.6236, 0.2343], ["H", 0.773, 0.5755, 0.91], ["H", 0.712, 0.0929, 0.8625], ["H", 0.3643, 0.1006, 0.8765], ["H", 0.6783, 0.3374, 0.9004]]}, "definitions": "The barrier for holes is the channel's valence edge less the insulator's, and that for electrons is the insulator's conduction edge less the channel's. By our own rule, the glass's valence edge passes over one filled level for every 20 anions, which in oxides usually puts it 0.2 to 0.7 eV under the highest, and with nitrogen can put it further. Its conduction edge passes over up to as many empty levels that are spread over fewer than ten atoms.", "run_times": ["r²SCAN and HSE06 on the channel in our DFT code, 2 runs (3 to 12 atoms): 24 to 45 s each on 16 vCPUs (AMD EPYC, Intel Xeon).", "melt, quench and vibrations of the glass with PET-MAD, 6 runs (99 atoms): 1,550 to 3,095 s each on 4 vCPUs (AMD EPYC).", "r²SCAN relaxation of the glass in our DFT code, 6 runs (99 atoms): 196 to 558 s each on 16 vCPUs (AMD EPYC, Intel Xeon).", "levels of the glass in our DFT code, once with HSE06 and twice with dielectric-dependent PBE0, 6 runs (99 atoms): 344 to 641 s each on 16 vCPUs (AMD EPYC).", "melt and quench of the film with PET-MAD, 16 runs (128 atoms): 2,063 to 2,522 s each on 4 vCPUs (AMD EPYC).", "relaxation of the sheet on the film with PET-MAD and D3, 16 runs (164 atoms): 469 to 928 s each on 4 vCPUs (AMD EPYC).", "r²SCAN+rVV10 relaxation of the stack in our DFT code, 16 runs (164 atoms): 103 to 261 s each on 16 vCPUs (AMD EPYC)."]}